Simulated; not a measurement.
{"formula": "Hf3Zn2", "space_group": "P4/mmm", "property": "orbital make-up of the electronic states", "method": {"name": "r²SCAN, with Löwdin's projections of the states", "program": "our DFT code", "known_error": "In our tests on 61 crystals, our DFT code and VASP agreed within 0.05 eV on a centre and 1 point on a share nine times in ten, but another choice of orbitals often changes a share by 10 to 60% of itself, and typically moves a centre by 0.1 eV, or by 0.3 for an early metal's d and 0.7 for a metal's p."}, "notes": ["Our DFT code projects the states on free atoms' orbitals, made orthogonal by Löwdin's method, and our own script averages over energy, so counts and shares are approximate.", "A shell's centre is the mean energy of the middle 80% of its filled states, over all its element's atoms, and its marks are the means around their 10% and 90% points. Its count includes its share of the bonds, so a formally empty shell has one too.", "In our tests against measurement (in arXiv:1505.05245 and arXiv:2007.11150), r²SCAN put the d states of Zn and Cd 1.6 to 3.2 eV too high.", "Energies are from the Fermi level, and states are counted down to −17 eV. A shell may have gaps between its marks, so its centre is a mean and needn't be a level. Weight in a distant band can pull a mark far out, and the centre too.", "Densities of states are of both spins, and are converged to about 5%, except beside narrow peaks and in dips. Those at the Fermi level are averaged over about 0.1 eV, so beside a steep edge they take in its tail.", "The rest of the states lies in shells that aren't named, such as most elements' outer s, or in no orbital, as between the atoms. Most metals' empty p shells aren't projected on, so their neighbours' counts and shares take in part of that weight.", "These states are calculated without spin–orbit coupling, which would split Hf 5d."], "values": {"filled_shells": {"Hf 5d": {"electrons_per_atom": 3.4, "centre_eV": -1.82, "lower_mark_eV": -5.0, "upper_mark_eV": -0.4}, "Zn 3d": {"electrons_per_atom": 9.9, "centre_eV": -7.45, "lower_mark_eV": -7.7, "upper_mark_eV": -7.2}}, "states_at_the_fermi_level_per_eV_per_atom": 0.5, "mean_states_per_eV_per_atom_in_ranges_from_the_fermi_level": {"−1.5 to 0 eV": 0.79, "−0.3 to 0 eV": 0.59, "0 to 0.3 eV": 0.53, "0 to 1.5 eV": 0.65}, "shares_at_the_fermi_level_percent": {"Hf 5d": 76, "Zn 3d": 1, "the rest": 23}, "states_at_the_fermi_level_per_eV_per_atom_of_its_element": {"Hf 5d": 0.63, "Zn 3d": 0.01}}, "structure": {"cell": {"a": 3.254, "c": 17.603}, "sites": [["Hf", "1a", 0, 0, 0], ["Hf", "1d", 0.5, 0.5, 0.5], ["Hf", "2g", 0, 0, 0.1887], ["Hf", "2g", 0, 0, 0.3811], ["Zn", "2h", 0.5, 0.5, 0.094], ["Zn", "2h", 0.5, 0.5, 0.2833]], "relaxed_in": "r²SCAN", "starting_structure": "a calculated one from the Alexandria database"}, "ground_state": {"method": "r²SCAN", "program": "our DFT code", "energy_above_hull_meV_per_atom": 34, "magnetic_order": "none"}, "notes_on_the_results": {"notes": ["Within 1.5 eV of the Fermi level the density of states, per eV and atom and averaged over about 0.1 eV, is highest (1.22) at the upper end of that range. Within 1.5 eV of the Fermi level it is lowest (0.50) at the Fermi level."]}, "run_times": {"this_property": ["Our DFT code, r²SCAN single point with density of states (10 atoms, 363 k-points, 1,600-point k-mesh for the density of states): 23 s on 16 vCPUs (AMD EPYC)."]}}